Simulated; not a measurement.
{"series": "Hf0.5Zr0.5O2 with 1 X on cation sites and 1 anion vacancy, in a cell of 32 formula units, as a (001) film at -1% strain", "what_changes": "the element X", "about": "These values are gathered from the members' own records, and the series may have further members that aren't given here. A pair of members is compared in the methods that have both. The methods disagree on it if two put it in opposite orders, each by more than any stated margin, and it's otherwise too close to tell if one is within that margin. Signs are counted likewise. A percentage is null where the mean size is within the margin. Agreement between methods doesn't show that they're right.", "quantities": [{"quantity": "the monoclinic (P2₁/c) phase's energy over that of the polar phase in the film's named orientation, in meV per formula unit", "methods_and_checks": ["DFT, from structures that the learned potential PET-MAD proposed. Each semilocal functional has its own relaxations, and any other method is a single point on those of r²SCAN+rVV10. A film is a bulk cell, strained from its own composition's stress-free polar phase. This phase takes its lowest orientation on that plane in r²SCAN+rVV10, while the polar one that it's set against isn't turned. The other methods mostly keep that orientation, which needn't be their lowest. The nearest checks against measurements follow, for r²SCAN+rVV10. The tetragonal phase's energy over the monoclinic's at 0 K, against the heats of that change in hot HfO2 and ZrO2: 28% too high on 2 values (mark 30%); the change is 98% off. This missed our marks. Whether the dopants with which one lab found a high remanent polarisation (Y, La, Sr, Ba, Nd, Sm and Er) favour polar over monoclinic HfO2, at 6.25%, more than those with a low one (Al, Ga, In, Mg, Co and Ni): 42 of 42 pairs go the right way. This met our marks. The order within either group wasn't tested. Which way HfO2's phases move with more Y, Sr, Ba, Mg or Ce, against experiment: 5 of 6 go the right way. This met our marks. The wrong one is Mg's."], "members": [{"member": "Sr", "r²SCAN+rVV10": -17.1, "r²SCAN": -31.4, "PBEsol": -32.3, "LDA": -20.1, "HSE06": -38.9}, {"member": "Mg", "r²SCAN+rVV10": -28.9, "r²SCAN": -43.2, "PBEsol": -44.1, "LDA": -32.1, "HSE06": -51.0}, {"member": "Ca", "r²SCAN+rVV10": -22.7, "r²SCAN": -37.4, "PBEsol": -38.4, "LDA": -26.2, "HSE06": -45.1}, {"member": "Ba", "r²SCAN+rVV10": -16.6, "r²SCAN": -30.3, "PBEsol": -31.1, "LDA": -19.5, "HSE06": -37.0}], "agreement": {"margin": 2.0, "all methods": {"on_each_member's_sign": {"agree": 4, "disagree": 0}, "on_each_pair's_order": {"agree": 5, "disagree": 0, "too_close_to_tell": 1}}, "r²SCAN against r²SCAN+rVV10": {"on_each_member's_sign": {"agree": 4, "disagree": 0}, "on_each_pair's_order": {"agree": 5, "disagree": 0, "too_close_to_tell": 1}, "mean_difference": -14.2, "mean_absolute_difference_as_percent_of_the_mean_size": 66.8, "mean_absolute_difference_in_changes_between_members_as_percent_of_their_mean_size": 7.1}, "PBEsol against r²SCAN+rVV10": {"on_each_member's_sign": {"agree": 4, "disagree": 0}, "on_each_pair's_order": {"agree": 5, "disagree": 0, "too_close_to_tell": 1}, "mean_difference": -15.1, "mean_absolute_difference_as_percent_of_the_mean_size": 71.0, "mean_absolute_difference_in_changes_between_members_as_percent_of_their_mean_size": 8.5}, "LDA against r²SCAN+rVV10": {"on_each_member's_sign": {"agree": 4, "disagree": 0}, "on_each_pair's_order": {"agree": 5, "disagree": 0, "too_close_to_tell": 1}, "mean_difference": -3.15, "mean_absolute_difference_as_percent_of_the_mean_size": 14.8, "mean_absolute_difference_in_changes_between_members_as_percent_of_their_mean_size": 4.7}, "HSE06 against r²SCAN+rVV10": {"on_each_member's_sign": {"agree": 4, "disagree": 0}, "on_each_pair's_order": {"agree": 5, "disagree": 0, "too_close_to_tell": 1}, "mean_difference": -21.7, "mean_absolute_difference_as_percent_of_the_mean_size": 101.6, "mean_absolute_difference_in_changes_between_members_as_percent_of_their_mean_size": 14.8}}}, {"quantity": "the tetragonal (P4₂/nmc) phase's energy over that of the polar phase in the film's named orientation, in meV per formula unit", "methods_and_checks": ["DFT, from structures that the learned potential PET-MAD proposed. Each semilocal functional has its own relaxations, and any other method is a single point on those of r²SCAN+rVV10. A film is a bulk cell, strained from its own composition's stress-free polar phase. This phase takes its lowest orientation on that plane in r²SCAN+rVV10, while the polar one that it's set against isn't turned. The other methods mostly keep that orientation, which needn't be their lowest. The nearest checks against measurements follow, for r²SCAN+rVV10. The tetragonal phase's energy over the monoclinic's at 0 K, against the heats of that change in hot HfO2 and ZrO2: 28% too high on 2 values (mark 30%); the change is 98% off. This missed our marks. Whether the dopants with which one lab found a high remanent polarisation (Y, La, Sr, Ba, Nd, Sm and Er) favour polar over monoclinic HfO2, at 6.25%, more than those with a low one (Al, Ga, In, Mg, Co and Ni): 42 of 42 pairs go the right way. This met our marks. The order within either group wasn't tested. Which way HfO2's phases move with more Y, Sr, Ba, Mg or Ce, against experiment: 5 of 6 go the right way. This met our marks. The wrong one is Mg's."], "members": [{"member": "Sr", "note": "Its own record lists a doubt. Of the Hf and Zr that could have eight bonds in the tetragonal cell, fewer keep them in r²SCAN (55%) than in r²SCAN+rVV10 (96%). So that cell has distorted there, and part of the difference between the functionals is one of structure.", "r²SCAN+rVV10": 41.8, "PBEsol": 38.8, "LDA": 27.4, "HSE06": 40.9}, {"member": "Mg", "r²SCAN+rVV10": 38.3, "r²SCAN": 42.4, "PBEsol": 35.7, "LDA": 23.2, "HSE06": 38.8}, {"member": "Ca", "r²SCAN+rVV10": 36.6, "r²SCAN": 40.8, "PBEsol": 34.5, "LDA": 21.3, "HSE06": 37.5}, {"member": "Ba", "note": "Its own record lists a doubt. The cell that is listed as tetragonal is so only on average. It has distorted with the cell's own period, and only 52% of the Hf and Zr that could have eight bonds keep them. An undistorted tetragonal phase would lie higher.", "r²SCAN": 54.1, "PBEsol": 46.3, "LDA": 38.0, "HSE06": 49.2}]}, {"quantity": "the best-oriented polar phase's energy over that of the polar phase in the film's named orientation, in meV per formula unit", "methods_and_checks": ["DFT, from structures that the learned potential PET-MAD proposed. Each semilocal functional has its own relaxations, and any other method is a single point on those of r²SCAN+rVV10. A film is a bulk cell, strained from its own composition's stress-free polar phase. This phase takes its lowest orientation on that plane in r²SCAN+rVV10, while the polar one that it's set against isn't turned. The other methods mostly keep that orientation, which needn't be their lowest. The nearest checks against measurements follow, for r²SCAN+rVV10. The tetragonal phase's energy over the monoclinic's at 0 K, against the heats of that change in hot HfO2 and ZrO2: 28% too high on 2 values (mark 30%); the change is 98% off. This missed our marks. Whether the dopants with which one lab found a high remanent polarisation (Y, La, Sr, Ba, Nd, Sm and Er) favour polar over monoclinic HfO2, at 6.25%, more than those with a low one (Al, Ga, In, Mg, Co and Ni): 42 of 42 pairs go the right way. This met our marks. The order within either group wasn't tested. Which way HfO2's phases move with more Y, Sr, Ba, Mg or Ce, against experiment: 5 of 6 go the right way. This met our marks. The wrong one is Mg's."], "members": [{"member": "Sr", "r²SCAN+rVV10": 0.0, "r²SCAN": 0.0, "PBEsol": 0.0, "LDA": 0.0, "HSE06": 0.0}, {"member": "Mg", "r²SCAN+rVV10": 0.0, "r²SCAN": 0.0, "PBEsol": 0.0, "LDA": 0.0, "HSE06": 0.0}, {"member": "Ca", "r²SCAN+rVV10": 0.0, "r²SCAN": 0.0, "PBEsol": 0.0, "LDA": 0.0, "HSE06": 0.0}, {"member": "Ba", "r²SCAN+rVV10": 0.0, "r²SCAN": 0.0, "PBEsol": 0.0, "LDA": 0.0, "HSE06": 0.0}], "agreement": {"margin": 2.0, "all methods": {"on_each_member's_sign": {"agree": 0, "disagree": 0, "too_close_to_tell": 4}, "on_each_pair's_order": {"agree": 0, "disagree": 0, "too_close_to_tell": 6}}, "r²SCAN against r²SCAN+rVV10": {"on_each_member's_sign": {"agree": 0, "disagree": 0, "too_close_to_tell": 4}, "on_each_pair's_order": {"agree": 0, "disagree": 0, "too_close_to_tell": 6}, "mean_difference": 0.0, "mean_absolute_difference_as_percent_of_the_mean_size": null, "mean_absolute_difference_in_changes_between_members_as_percent_of_their_mean_size": null}, "PBEsol against r²SCAN+rVV10": {"on_each_member's_sign": {"agree": 0, "disagree": 0, "too_close_to_tell": 4}, "on_each_pair's_order": {"agree": 0, "disagree": 0, "too_close_to_tell": 6}, "mean_difference": 0.0, "mean_absolute_difference_as_percent_of_the_mean_size": null, "mean_absolute_difference_in_changes_between_members_as_percent_of_their_mean_size": null}, "LDA against r²SCAN+rVV10": {"on_each_member's_sign": {"agree": 0, "disagree": 0, "too_close_to_tell": 4}, "on_each_pair's_order": {"agree": 0, "disagree": 0, "too_close_to_tell": 6}, "mean_difference": 0.0, "mean_absolute_difference_as_percent_of_the_mean_size": null, "mean_absolute_difference_in_changes_between_members_as_percent_of_their_mean_size": null}, "HSE06 against r²SCAN+rVV10": {"on_each_member's_sign": {"agree": 0, "disagree": 0, "too_close_to_tell": 4}, "on_each_pair's_order": {"agree": 0, "disagree": 0, "too_close_to_tell": 6}, "mean_difference": 0.0, "mean_absolute_difference_as_percent_of_the_mean_size": null, "mean_absolute_difference_in_changes_between_members_as_percent_of_their_mean_size": null}}}, {"quantity": "the polar phase's gap, in eV", "methods_and_checks": ["DFT, from structures that the learned potential PET-MAD proposed. Each semilocal functional has its own relaxations, and any other method is a single point on those of r²SCAN+rVV10. A film is a bulk cell, strained from its own composition's stress-free polar phase. The gap counts a defect's level. The nearest checks against measurements follow. The HSE06 gap, against a film of Hf0.5Zr0.5O2: 6% too high on 1 value (mark 10%). This met our marks."], "members": [{"member": "Sr", "r²SCAN+rVV10": 4.11, "r²SCAN": 4.14, "PBEsol": 3.63, "LDA": 3.61, "HSE06": 5.22}, {"member": "Mg", "r²SCAN+rVV10": 4.13, "r²SCAN": 4.19, "PBEsol": 3.69, "LDA": 3.67, "HSE06": 5.28}, {"member": "Ca", "r²SCAN+rVV10": 4.0, "r²SCAN": 4.06, "PBEsol": 3.59, "LDA": 3.56, "HSE06": 5.14}, {"member": "Ba", "r²SCAN+rVV10": 4.37, "r²SCAN": 4.38, "PBEsol": 3.84, "LDA": 3.84, "HSE06": 5.46}], "agreement": {"margin": 0.03, "all methods": {"on_each_member's_sign": {"agree": 4, "disagree": 0}, "on_each_pair's_order": {"agree": 5, "disagree": 0, "too_close_to_tell": 1}}, "r²SCAN against r²SCAN+rVV10": {"on_each_member's_sign": {"agree": 4, "disagree": 0}, "on_each_pair's_order": {"agree": 5, "disagree": 0, "too_close_to_tell": 1}, "mean_difference": 0.04, "mean_absolute_difference_as_percent_of_the_mean_size": 1.0, "mean_absolute_difference_in_changes_between_members_as_percent_of_their_mean_size": 15.9}, "PBEsol against r²SCAN+rVV10": {"on_each_member's_sign": {"agree": 4, "disagree": 0}, "on_each_pair's_order": {"agree": 5, "disagree": 0, "too_close_to_tell": 1}, "mean_difference": -0.465, "mean_absolute_difference_as_percent_of_the_mean_size": 11.2, "mean_absolute_difference_in_changes_between_members_as_percent_of_their_mean_size": 35.4}, "LDA against r²SCAN+rVV10": {"on_each_member's_sign": {"agree": 4, "disagree": 0}, "on_each_pair's_order": {"agree": 5, "disagree": 0, "too_close_to_tell": 1}, "mean_difference": -0.483, "mean_absolute_difference_as_percent_of_the_mean_size": 11.6, "mean_absolute_difference_in_changes_between_members_as_percent_of_their_mean_size": 27.4}, "HSE06 against r²SCAN+rVV10": {"on_each_member's_sign": {"agree": 4, "disagree": 0}, "on_each_pair's_order": {"agree": 5, "disagree": 0, "too_close_to_tell": 1}, "mean_difference": 1.12, "mean_absolute_difference_as_percent_of_the_mean_size": 27.0, "mean_absolute_difference_in_changes_between_members_as_percent_of_their_mean_size": 18.6}}}, {"quantity": "the barrier to uniform reversal by the tetragonal structure, in meV per formula unit", "methods_and_checks": ["DFT, from structures that the learned potential PET-MAD proposed. Each semilocal functional has its own relaxations, and any other method is a single point on those of r²SCAN+rVV10. A film is a bulk cell, strained from its own composition's stress-free polar phase. A barrier is its top over the starting state, so it leaves out the larger climb from any lower structure on the way. Barriers have no measured values. The nearest checks against measurements follow, for r²SCAN+rVV10. The steepest slope of a uniform reversal's energy against its polarisation, on the route where it's least, against the coercive fields along c of (111) HfO2 films with Ce, Y or Zr: 7.7 times as large on 5 values (mark 50%). This missed our marks. Films switch by nuclei and moving walls."], "members": [{"member": "Sr", "r²SCAN+rVV10": 57.4, "r²SCAN": 63.3, "PBEsol": 53.1, "LDA": 48.7, "HSE06": 52.6}, {"member": "Mg", "r²SCAN+rVV10": 51.0, "r²SCAN": 52.2, "PBEsol": 47.9, "LDA": 43.4, "HSE06": 48.1}, {"member": "Ca", "r²SCAN+rVV10": 50.3, "r²SCAN": 50.4, "PBEsol": 47.6, "LDA": 43.4, "HSE06": 47.4}, {"member": "Ba", "note": "Its own record lists a doubt. In LDA, the reversed state of the route by the tetragonal structure distorted past our own limits for counting it as that phase, or changed its variant.", "r²SCAN+rVV10": 66.9, "r²SCAN": 65.6, "PBEsol": 61.6, "HSE06": 60.5}], "agreement": {"margin": 2.0, "all methods": {"on_each_member's_sign": {"agree": 4, "disagree": 0}, "on_each_pair's_order": {"agree": 5, "disagree": 0, "too_close_to_tell": 1}}, "r²SCAN against r²SCAN+rVV10": {"on_each_member's_sign": {"agree": 4, "disagree": 0}, "on_each_pair's_order": {"agree": 5, "disagree": 0, "too_close_to_tell": 1}, "mean_difference": 1.47, "mean_absolute_difference_as_percent_of_the_mean_size": 3.8, "mean_absolute_difference_in_changes_between_members_as_percent_of_their_mean_size": 40.4}, "PBEsol against r²SCAN+rVV10": {"on_each_member's_sign": {"agree": 4, "disagree": 0}, "on_each_pair's_order": {"agree": 5, "disagree": 0, "too_close_to_tell": 1}, "mean_difference": -3.85, "mean_absolute_difference_as_percent_of_the_mean_size": 6.8, "mean_absolute_difference_in_changes_between_members_as_percent_of_their_mean_size": 16.0}, "HSE06 against r²SCAN+rVV10": {"on_each_member's_sign": {"agree": 4, "disagree": 0}, "on_each_pair's_order": {"agree": 5, "disagree": 0, "too_close_to_tell": 1}, "mean_difference": -4.25, "mean_absolute_difference_as_percent_of_the_mean_size": 7.5, "mean_absolute_difference_in_changes_between_members_as_percent_of_their_mean_size": 22.1}, "LDA against r²SCAN+rVV10": {"on_each_member's_sign": {"agree": 3, "disagree": 0}, "on_each_pair's_order": {"agree": 2, "disagree": 0, "too_close_to_tell": 1}, "mean_difference": -7.73, "mean_absolute_difference_as_percent_of_the_mean_size": 14.6, "mean_absolute_difference_in_changes_between_members_as_percent_of_their_mean_size": 25.4}}}, {"quantity": "the barrier to uniform reversal across the cation planes, in meV per formula unit", "methods_and_checks": ["DFT, from structures that the learned potential PET-MAD proposed. Each semilocal functional has its own relaxations, and any other method is a single point on those of r²SCAN+rVV10. A film is a bulk cell, strained from its own composition's stress-free polar phase. A barrier is its top over the starting state, so it leaves out the larger climb from any lower structure on the way. Barriers have no measured values. The nearest checks against measurements follow, for r²SCAN+rVV10. The steepest slope of a uniform reversal's energy against its polarisation, on the route where it's least, against the coercive fields along c of (111) HfO2 films with Ce, Y or Zr: 7.7 times as large on 5 values (mark 50%). This missed our marks. Films switch by nuclei and moving walls."], "members": [{"member": "Sr", "r²SCAN+rVV10": 143.4, "r²SCAN": 153.8, "PBEsol": 143.6, "LDA": 140.9, "HSE06": 168.4}, {"member": "Mg", "r²SCAN+rVV10": 142.4, "r²SCAN": 152.1, "PBEsol": 143.1, "LDA": 140.6, "HSE06": 166.7}, {"member": "Ca", "r²SCAN+rVV10": 148.1, "r²SCAN": 158.9, "PBEsol": 147.6, "LDA": 145.2, "HSE06": 174.4}, {"member": "Ba", "r²SCAN+rVV10": 139.0, "r²SCAN": 149.2, "PBEsol": 139.3, "LDA": 136.7, "HSE06": 163.2}], "agreement": {"margin": 2.0, "all methods": {"on_each_member's_sign": {"agree": 4, "disagree": 0}, "on_each_pair's_order": {"agree": 5, "disagree": 0, "too_close_to_tell": 1}}, "r²SCAN against r²SCAN+rVV10": {"on_each_member's_sign": {"agree": 4, "disagree": 0}, "on_each_pair's_order": {"agree": 5, "disagree": 0, "too_close_to_tell": 1}, "mean_difference": 10.3, "mean_absolute_difference_as_percent_of_the_mean_size": 7.2, "mean_absolute_difference_in_changes_between_members_as_percent_of_their_mean_size": 12.4}, "PBEsol against r²SCAN+rVV10": {"on_each_member's_sign": {"agree": 4, "disagree": 0}, "on_each_pair's_order": {"agree": 5, "disagree": 0, "too_close_to_tell": 1}, "mean_difference": 0.175, "mean_absolute_difference_as_percent_of_the_mean_size": 0.3, "mean_absolute_difference_in_changes_between_members_as_percent_of_their_mean_size": 13.1}, "LDA against r²SCAN+rVV10": {"on_each_member's_sign": {"agree": 4, "disagree": 0}, "on_each_pair's_order": {"agree": 5, "disagree": 0, "too_close_to_tell": 1}, "mean_difference": -2.38, "mean_absolute_difference_as_percent_of_the_mean_size": 1.7, "mean_absolute_difference_in_changes_between_members_as_percent_of_their_mean_size": 12.4}, "HSE06 against r²SCAN+rVV10": {"on_each_member's_sign": {"agree": 4, "disagree": 0}, "on_each_pair's_order": {"agree": 5, "disagree": 0, "too_close_to_tell": 1}, "mean_difference": 24.9, "mean_absolute_difference_as_percent_of_the_mean_size": 17.4, "mean_absolute_difference_in_changes_between_members_as_percent_of_their_mean_size": 24.7}}}, {"quantity": "the barrier on the lowest free path found, in meV per formula unit", "methods_and_checks": ["DFT, from structures that the learned potential PET-MAD proposed. Each semilocal functional has its own relaxations, and any other method is a single point on those of r²SCAN+rVV10. A film is a bulk cell, strained from its own composition's stress-free polar phase. A barrier is its top over the starting state, so it leaves out the larger climb from any lower structure on the way. On a free path the rows of atoms needn't reverse in step, so its barrier depends on the cell's size. The main method is r²SCAN+rVV10. The other methods have only the saddle that is highest in the main one. Barriers have no measured values. The nearest checks against measurements follow, for r²SCAN+rVV10. The steepest slope of a uniform reversal's energy against its polarisation, on the route where it's least, against the coercive fields along c of (111) HfO2 films with Ce, Y or Zr: 7.7 times as large on 5 values (mark 50%). This missed our marks. Films switch by nuclei and moving walls."], "members": [{"member": "Sr", "r²SCAN+rVV10": 32.8, "r²SCAN": 31.9, "PBEsol": 29.3, "LDA": 33.2, "HSE06": 33.7}, {"member": "Mg", "note": "Its own record lists a doubt. In PET-MAD the free path passes through a structure 42 meV per formula unit below both polar states. The barrier that is given counts from the start, and the climb out of that structure is larger.", "r²SCAN+rVV10": 31.8, "r²SCAN": 32.7, "PBEsol": 30.6, "LDA": 32.2, "HSE06": 35.4}, {"member": "Ca", "r²SCAN+rVV10": 33.2, "r²SCAN": 32.4, "PBEsol": 29.8, "LDA": 33.7, "HSE06": 34.3}, {"member": "Ba", "r²SCAN+rVV10": 32.6, "r²SCAN": 33.1, "PBEsol": 30.9, "LDA": 33.0, "HSE06": 35.0}], "agreement": {"margin": 2.0, "all methods": {"on_each_member's_sign": {"agree": 4, "disagree": 0}, "on_each_pair's_order": {"agree": 0, "disagree": 0, "too_close_to_tell": 6}}, "r²SCAN against r²SCAN+rVV10": {"on_each_member's_sign": {"agree": 4, "disagree": 0}, "on_each_pair's_order": {"agree": 0, "disagree": 0, "too_close_to_tell": 6}, "mean_difference": -0.075, "mean_absolute_difference_as_percent_of_the_mean_size": 2.4, "mean_absolute_difference_in_changes_between_members_as_percent_of_their_mean_size": null}, "PBEsol against r²SCAN+rVV10": {"on_each_member's_sign": {"agree": 4, "disagree": 0}, "on_each_pair's_order": {"agree": 0, "disagree": 0, "too_close_to_tell": 6}, "mean_difference": -2.45, "mean_absolute_difference_as_percent_of_the_mean_size": 7.5, "mean_absolute_difference_in_changes_between_members_as_percent_of_their_mean_size": null}, "LDA against r²SCAN+rVV10": {"on_each_member's_sign": {"agree": 4, "disagree": 0}, "on_each_pair's_order": {"agree": 0, "disagree": 0, "too_close_to_tell": 6}, "mean_difference": 0.425, "mean_absolute_difference_as_percent_of_the_mean_size": 1.3, "mean_absolute_difference_in_changes_between_members_as_percent_of_their_mean_size": null}, "HSE06 against r²SCAN+rVV10": {"on_each_member's_sign": {"agree": 4, "disagree": 0}, "on_each_pair's_order": {"agree": 0, "disagree": 0, "too_close_to_tell": 6}, "mean_difference": 2.0, "mean_absolute_difference_as_percent_of_the_mean_size": 6.1, "mean_absolute_difference_in_changes_between_members_as_percent_of_their_mean_size": null}}}, {"quantity": "the polarisation that reverses by the tetragonal structure, in μC/cm²", "methods_and_checks": ["DFT, from structures that the learned potential PET-MAD proposed. Each semilocal functional has its own relaxations, and any other method is a single point on those of r²SCAN+rVV10. A film is a bulk cell, strained from its own composition's stress-free polar phase. The nearest checks against measurements follow, for r²SCAN+rVV10. The polarisation by the tetragonal route, against spontaneous ones inferred from Y-doped HfO2 films: 12% off on 3 values (mark 20%). This met our marks. That polarisation, against √3 times the remanent one of (111) HfO2 films with Ce, Y or Zr: 2.1 times as large on 5 values (mark 20%); the changes are 46% off; 2 of 2 go the right way. This missed our marks. A remanent value counts only the part of a film that is polar and switches."], "members": [{"member": "Sr", "r²SCAN+rVV10": 51.4, "r²SCAN": 49.9, "PBEsol": 51.9, "LDA": 52.8}, {"member": "Mg", "r²SCAN+rVV10": 52.6, "r²SCAN": 51.2, "PBEsol": 53.2, "LDA": 54.6}, {"member": "Ca", "r²SCAN+rVV10": 51.7, "r²SCAN": 50.3, "PBEsol": 52.3}, {"member": "Ba", "note": "Its own record lists a doubt. In LDA, the reversed state of the route by the tetragonal structure distorted past our own limits for counting it as that phase, or changed its variant.", "r²SCAN+rVV10": 49.6, "r²SCAN": 48.4, "PBEsol": 50.6}]}, {"quantity": "the polarisation that reverses across the cation planes, in μC/cm²", "methods_and_checks": ["DFT, from structures that the learned potential PET-MAD proposed. Each semilocal functional has its own relaxations, and any other method is a single point on those of r²SCAN+rVV10. A film is a bulk cell, strained from its own composition's stress-free polar phase. The nearest checks against measurements follow, for r²SCAN+rVV10. The polarisation by the tetragonal route, against spontaneous ones inferred from Y-doped HfO2 films: 12% off on 3 values (mark 20%). This met our marks. That polarisation, against √3 times the remanent one of (111) HfO2 films with Ce, Y or Zr: 2.1 times as large on 5 values (mark 20%); the changes are 46% off; 2 of 2 go the right way. This missed our marks. A remanent value counts only the part of a film that is polar and switches."], "members": [{"member": "Sr", "r²SCAN+rVV10": 64.3, "r²SCAN": 65.4, "PBEsol": 64.5, "LDA": 64.8}, {"member": "Mg", "r²SCAN+rVV10": 65.6, "r²SCAN": 66.5, "PBEsol": 65.4, "LDA": 65.9}, {"member": "Ca", "r²SCAN+rVV10": 65.4, "r²SCAN": 66.2, "PBEsol": 65.3, "LDA": 65.8}, {"member": "Ba", "r²SCAN+rVV10": 62.9, "r²SCAN": 64.2, "PBEsol": 63.2, "LDA": 63.4}], "agreement": {"margin": 0.3, "all methods": {"on_each_member's_sign": {"agree": 4, "disagree": 0}, "on_each_pair's_order": {"agree": 5, "disagree": 0, "too_close_to_tell": 1}}, "r²SCAN against r²SCAN+rVV10": {"on_each_member's_sign": {"agree": 4, "disagree": 0}, "on_each_pair's_order": {"agree": 5, "disagree": 0, "too_close_to_tell": 1}, "mean_difference": 1.03, "mean_absolute_difference_as_percent_of_the_mean_size": 1.6, "mean_absolute_difference_in_changes_between_members_as_percent_of_their_mean_size": 18.5}, "PBEsol against r²SCAN+rVV10": {"on_each_member's_sign": {"agree": 4, "disagree": 0}, "on_each_pair's_order": {"agree": 5, "disagree": 0, "too_close_to_tell": 1}, "mean_difference": 0.05, "mean_absolute_difference_as_percent_of_the_mean_size": 0.3, "mean_absolute_difference_in_changes_between_members_as_percent_of_their_mean_size": 19.6}, "LDA against r²SCAN+rVV10": {"on_each_member's_sign": {"agree": 4, "disagree": 0}, "on_each_pair's_order": {"agree": 5, "disagree": 0, "too_close_to_tell": 1}, "mean_difference": 0.425, "mean_absolute_difference_as_percent_of_the_mean_size": 0.7, "mean_absolute_difference_in_changes_between_members_as_percent_of_their_mean_size": 7.6}}}]}